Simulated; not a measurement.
{"formula": "LaCoIrO6", "space_group": "P312", "property": "lattice thermal conductivity", "of": {"temperature_K": 300}, "method": {"name": "the phonons' Boltzmann equation with three-phonon, four-phonon and isotope scattering but none by spins, and wave-like tunnelling between branches, on forces from r²SCAN+U", "program": "The DFT code, phono3py 4.13 and FourPhonon 1.3, with our own scripts for the force constants", "known_error": "In our test of r²SCAN near 300 K on 44 crystals that are bonded in three dimensions, it lay typically 13% above single crystals' measured values and 50% above polycrystals', and one in ten was off by a factor of 2. None of those was a metal or a magnet, or held hydrogen."}, "notes": ["Co and Ir are ordered here on sites with like surroundings, over which a real sample may mix them at random. The conductivity is the ordered model's. Scattering by disorder is left out, so the disordered alloy's may be several times lower, above all where it mixes unlike masses.", "The conductivity is a mean over directions, for the perfect lattice as it is at 0 K, whether or not that survives to this temperature.", "The strongest bonds set the cubic forces' share, which says little of a loosely held atom.", "The carriers' medians are weighted by the heat that each mode carries, and that of the free path needn't be the product of the other two. These medians follow whichever modes still carry the heat, so more scattering can raise them.", "Branches are counted from the lowest at each wavevector.", "The phonons' mesh has 1,089 wavevectors, and a listed mode's share of the heat is that of all its equivalent wavevectors together. The modes nearest Γ also stand for the longer waves that the mesh misses, so their shares, and those of the lowest frequencies, depend on the mesh.", "Tunnelling between branches is in the conductivity, and is left out of the shares of the heat and of the medians.", "The heat capacity and the diffusivity too are the vibrations' alone.", "Wavevectors q are in the reciprocal axes of the conventional cell.", "The values leave out spin–orbit coupling.", "The remaining notes are on the crystal's structure and ground state.", "The magnetic orders were compared without spin–orbit coupling, which is strong on Ir, and can change which is lowest.", "r²SCAN+U can choose the wrong magnetic order, or give one to a crystal that really has none."], "caution": "Some of these results are doubtful; see the notes after them.", "structure": {"cell": {"a": 5.053, "c": 5.208}, "sites": [["La", "1a", 0, 0, 0], ["Co", "1d", "1/3", "2/3", 0.5], ["Ir", "1f", "2/3", "1/3", 0.5], ["O", "6l", 0.0035, 0.3724, 0.7028]], "relaxed_in": "r²SCAN+U (U = 2.3 eV on Co)", "starting_structure": "a calculated one from the Alexandria database"}, "values": {"conductivity_W_per_m_K": 5.4, "conductivity_by_axis_W_per_m_K": {"a": 5.7, "b": 5.7, "c": 5.0}, "isotopically_pure_conductivity_W_per_m_K": 5.4, "conductivity_in_100_nm_grains_W_per_m_K": 4.1, "conductivity_by_axis_within_one_100_nm_grain_W_per_m_K": {"a": 4.3, "b": 4.3, "c": 3.8}, "frequency_below_which_heat_is_carried_in_100_nm_grains_cm-1": {"50%": 75, "90%": 271}, "percent_of_heat_by_the_lowest_three_branches_in_100_nm_grains": 70, "lattice_thermal_diffusivity_mm2_per_s": 2.2, "isochoric_heat_capacity_MJ_per_m3_K": 2.44, "heat_carriers": {"median_free_path_nm": 18, "median_speed_km_per_s": 2.5, "median_lifetime_ps": 7.8, "percent_of_heat_capacity_that_carries_half_the_heat": 2.2}, "frequency_below_which_heat_is_carried_cm-1": {"50%": 67, "90%": 218}, "percent_of_heat_by_frequency_cm-1": {"0 to 50": 30, "50 to 100": 46, "100 to 150": 7, "150 to 200": 5, "200 to 250": 3, "250 to 300": 3, "300 to 350": 3, "over 350": 3}, "percent_of_heat_by_branch": {"1": 20, "2": 28, "3": 29, "4": 3, "5": 2, "6": 5, "7 to 27": 14}, "modes_that_carry_the_most_heat": [{"branch": 3, "at": "q = (1/11, 0, 0)", "equivalent_wavevectors": 6, "frequency_cm-1": 40, "speed_km_per_s": 5.6, "lifetime_ps": 37, "percent_of_heat": 7.5}, {"branch": 2, "at": "q = (1/11, 0, 1/9)", "equivalent_wavevectors": 12, "frequency_cm-1": 29, "speed_km_per_s": 3.1, "lifetime_ps": 30, "percent_of_heat": 3.4}, {"branch": 3, "at": "q = (1/11, 0, 1/9)", "equivalent_wavevectors": 12, "frequency_cm-1": 53, "speed_km_per_s": 5.1, "lifetime_ps": 9.5, "percent_of_heat": 2.9}, {"branch": 3, "at": "q = (0, 0, 1/9)", "equivalent_wavevectors": 2, "frequency_cm-1": 35, "speed_km_per_s": 4.8, "lifetime_ps": 42, "percent_of_heat": 2.4}, {"branch": 1, "at": "q = (1/11, 0, 1/9)", "equivalent_wavevectors": 12, "frequency_cm-1": 25, "speed_km_per_s": 3.0, "lifetime_ps": 21, "percent_of_heat": 2.3}, {"branch": 2, "at": "q = (1/11, 0, 0)", "equivalent_wavevectors": 6, "frequency_cm-1": 23, "speed_km_per_s": 3.4, "lifetime_ps": 26, "percent_of_heat": 1.9}, {"branch": 3, "at": "q = (1/11, 1/11, 0)", "equivalent_wavevectors": 6, "frequency_cm-1": 68, "speed_km_per_s": 5.2, "lifetime_ps": 13, "percent_of_heat": 1.8}, {"branch": 3, "at": "q = (1/11, 0, 2/9)", "equivalent_wavevectors": 12, "frequency_cm-1": 75, "speed_km_per_s": 3.9, "lifetime_ps": 11, "percent_of_heat": 1.6}], "heat_capacity_weighted_anharmonic_linewidth_percent_of_frequency": 1.2, "cubic_forces_at_classical_thermal_displacements_percent_of_harmonic": 15, "four_phonon_percent_of_heat_carrying_phonons_scattering": 6, "tunnelling_percent_of_conductivity": 3}, "ground_state": {"method": "r²SCAN+U", "program": "dft", "energy_above_hull_meV_per_atom": 8, "magnetic_order": "antiferromagnetic", "kind_of_order_is_decided_in_this_method": false}, "notes_on_the_results": {"notes": ["The force constants were fitted to the forces in 38 randomly displaced supercells, without the long-range forces of Born charges, which couldn't be calculated.", "The forces are those of the antiferromagnetic state that was calculated, at 0 K. Its spins then have less symmetry than the crystal, so the fit averages the force constants over their domains, and misses the harmonic forces by 2.8%. Heat that the spins carry is left out, and so is their scattering of phonons. That scattering would lower the lattice's part, above all where the spins are disordered. In our test at 300 K, MnF₂, MnO and MnTe, and NiO and Fe₂O₃ with a U, came out at 0.7 to 1.4 times their measured conductivities, but Cr₂O₃ at 3.4 times.", "The conductivity would be 6% higher without four-phonon scattering, and unchanged in the relaxation-time approximation.", "Our own correction for the longest sound waves, which phono3py's mesh samples poorly, gives 9% of the conductivity.", "The grains' walls are taken to scatter every phonon. The conductivity in grains includes 0.15 W/(m K) of tunnelling, which was calculated again with the walls' scattering added to the modes' widths. The values by axis within one grain include tunnelling.", "By the fitted force constants, the lowest optical mode at Γ is 113 cm⁻¹, moving the atoms mostly perpendicular to c, with 71% of its kinetic energy on La and 16% on Ir; and the lowest mode of the waves that double the cell, at L, is 27 cm⁻¹, moving the atoms mostly perpendicular to c, with 47% of its kinetic energy on La, 27% on Ir and 19% on O. Under 40 cm⁻¹ the fit can be off by tens of cm⁻¹, and can hide a weak instability. A mode can be low because its atoms are heavy, so these shares needn't show which atom is held most loosely.", "A separate calculation of its harmonic spectrum, by frozen waves, found no imaginary mode at its own wavevectors.", "The remaining notes are on the crystal's structure and ground state.", "The magnetic order is undecided, since the states that were compared may fill their orbitals differently.", "In its magnetic order, a distortion shifts atoms by up to 0.01 Å, which is averaged out in the structure that is given.", "The crystal has moments on Ir, which has no U, and in our tests on such compounds the gap in r²SCAN+U was typically a third of HSE06's."]}, "run_times": {"this_property": ["Drawing of randomly displaced supercells: 3 s on 4 vCPUs (AMD EPYC).", "r²SCAN+U single point, 44 runs (spin-polarised): from 1.9 min (108 atoms, 4 k-points) to 32 min (180 atoms, 12 k-points) on 16 vCPUs (AMD EPYC), summing to 6.1 h.", "PBEsol+U single point, 8 runs (36 atoms, spin-polarised): from 12 s (30 k-points) to 48 s (120 k-points) on 16 vCPUs (AMD EPYC), summing to 3.4 min.", "PBEsol+U search for the lowest filling of the orbitals (36 atoms, 9 k-points, spin-polarised, light settings): 4.3 min on 4 vCPUs (AMD EPYC).", "PBEsol+U relaxation (36 atoms, 48 k-points, spin-polarised, 11 steps): 95 s on 16 vCPUs (AMD EPYC).", "PBEsol+U single point with band energies, 2 runs (36 atoms, 98 k-points, spin-polarised): 60 s (bands at 26 k-points) and 2.1 min (bands at 120 k-points) on 16 vCPUs (AMD EPYC).", "PBEsol+U DFPT permittivity and Born charges with their ground state (36 atoms, 98 k-points, further k-points of its own for the field's response, spin-polarised): 6.0 min on 16 vCPUs (AMD EPYC).", "phono3py and FourPhonon, phonon Boltzmann transport with three-phonon scattering and randomly sampled four-phonon processes, after a fit of force constants to given forces (9 atoms, 1,089 three-phonon q-points): 4.3 min on 16 vCPUs (AMD EPYC).", "Together these used 102 vCPU-hours."]}}